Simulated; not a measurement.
{"formula": "Ca8Ag2Au", "space_group": "C2/m", "property": "Mössbauer parameters", "of": {"nucleus": "197Au"}, "method": {"name": "r²SCAN", "program": "dft", "known_error": "Those of linear gold(I) were 11 to 38% too small, and those of square-planar gold(III) up to 1.9 mm/s off, most of all where the measured one is near zero."}, "notes": ["Spin–orbit coupling is left out, which can move the gradients at and beside Au. In our tests it moved some heavy elements' by next to nothing, and Bi's in Bi₂Se₃ by over half.", "The line was fitted to shifts from −1.47 to +2.45 mm/s, so one outside that range may be further off."], "values": {"sites": {"Au": {"isomer_shift_mm_per_s": null, "quadrupole_splitting_mm_per_s": -0.9, "Vzz_1e21_V_per_m2": -7.79, "asymmetry": 0.74, "Vzz_axis": "along a (towards a neighbouring Ca)"}}}, "structure": {"cell": {"a": 19.044, "b": 4.153, "c": 9.627, "beta": 97.54}, "sites": [["Ca", "4i", 0.0979, 0, 0.5556], ["Ca", "4i", 0.1576, 0, 0.9857], ["Ca", "4i", 0.2884, 0, 0.6688], ["Ca", "4i", 0.5065, 0, 0.2113], ["Ag", "4i", 0.318, 0, 0.2465], ["Au", "2a", 0, 0, 0]], "relaxed_in": "r²SCAN", "starting_structure": "a calculated one from the Alexandria database"}, "ground_state": {"method": "r²SCAN", "program": "dft", "energy_above_hull_meV_per_atom": 55, "magnetic_order": "none"}, "notes_on_the_results": {"notes": ["The parameters are for atoms at rest. Velocities are for the γ ray of 77.3 keV. The splitting has the sign of eQVzz, for the ground level's tabulated quadrupole moment Q of +547 mb (Stone, IAEA, INDC(NDS)-0833, 2021).", "At Au the isomer shift comes out as +8.79 mm/s.", "By Löwdin's projections in the DFT code, Au's d orbitals hold 9.68 electrons, and dxy + dx²−y² − (dxz + dyz)/2 − dz² is −0.01, with z along the axis of Vzz. These counts move charge from anions to cations, so they compare only between sites with like neighbours, and to about 0.03 electron. A positive imbalance makes Vzz more positive, but uneven p orbitals, which aren't counted, often outweigh it.", "The isomer shift is against a source in Pt, from the density at the nucleus by a straight line that is fitted to the measured shifts of 12 sites. It misses those by nearly a fifth of their range, so the shift isn't given as a value."]}, "run_times": {"this_property": ["r²SCAN single point with electric field gradients (11 atoms, 576 k-points): 2.4 min on 4 vCPUs (Intel Xeon).", "r²SCAN single point with electric field gradients on a coarser k-mesh as a check (11 atoms, 240 k-points): 68 s on 4 vCPUs (Intel Xeon).", "r²SCAN single point (11 atoms, 240 k-points): 20 s on 16 vCPUs (AMD EPYC).", "Together these used 19 vCPU-minutes."]}}